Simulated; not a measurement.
{"formula": "HfTiMn", "space_group": "Imma", "property": "plasma frequency and Fermi velocity", "method": {"name": "r²SCAN", "program": "The DFT code and BoltzTraP2 26.3.1", "known_error": "In our tests on 28 metals, its plasma frequencies missed the measured ones by 13% in the median and were mostly too high, most of all in the magnets Fe and FeSn, at 1.7 and 2.6 times the measured."}, "notes": ["BoltzTraP2 interpolated the bands from 729 irreducible k-points. The sums over the Fermi surface are at 300 K, without spin–orbit coupling. The plasma frequency is Drude's, unscreened. All electrons are taken to have one mean free path λ, which isn't calculated. Correlations that make electrons heavier are left out.", "These are the figures of the magnetic order that is given, and can change much with that order.", "The remaining notes are on the crystal's structure and ground state.", "r²SCAN can give a metal moments that are too large, or that the real one lacks, and can choose the wrong order.", "r²SCAN's large moments on Mn made several metals' volumes over 5% too large in our tests."], "values": {"plasma_frequency_eV": 2.38, "rms_fermi_velocity_1e5_m_per_s": 1.9, "resistivity_times_mean_free_path_1e-16_ohm_m2": 19.9, "lowest_plasma_frequency_eV": 2.13, "highest_plasma_frequency_eV": 2.72, "resistivity_times_mean_free_path_along_best_axis_1e-16_ohm_m2": 16.6, "resistivity_times_mean_free_path_along_worst_axis_1e-16_ohm_m2": 22.9, "spin_polarisation_of_current_percent": 26}, "structure": {"cell": {"a": 5.342, "b": 5.321, "c": 7.434}, "sites": [["Hf", "4e", 0, 0.25, 0.6219], ["Ti", "4a", 0, 0, 0], ["Mn", "4c", 0.25, 0.25, 0.25]], "relaxed_in": "r²SCAN", "starting_structure": "a calculated one from the Alexandria database"}, "ground_state": {"method": "r²SCAN", "program": "dft", "energy_above_hull_meV_per_atom": 33, "magnetic_order": "ferrimagnetic"}, "notes_on_the_results": {"notes": ["The plasma frequency is 2.72 eV along a, 2.24 along c and 2.13 along b, with a root mean square of 2.38.", "The resistivity times λ is 16.6 × 10⁻¹⁶ Ω m² along a, 21.2 along c and 22.9 along b, with a harmonic mean of 19.9.", "The mean plasma frequency is 1.89 eV for the majority spin and 1.45 eV for the minority spin, which add in squares. In these sums the two spins have 0.28 and 0.77 states per eV and atom, with root-mean-square velocities of 2.92 and 1.36 × 10⁵ m/s. With one relaxation time, the current's spin polarisation is 26%, in favour of the majority spin."]}, "run_times": {"this_property": ["r²SCAN single point with band energies, 5 runs (6 atoms, 10×10×10 k-mesh, spin-polarised): from 16 s (bands at 125 k-points) to 35 s (bands at 729 k-points) on 16 vCPUs (AMD EPYC), summing to 1.9 min.", "BoltzTraP2, band interpolation and Boltzmann transport, 3 runs (6 atoms, 13 bands): from 11 s (125 irreducible k-points) to 15 s (729 irreducible k-points) on 4 vCPUs (AMD EPYC), summing to 39 s.", "Together these used 33 vCPU-minutes."]}}